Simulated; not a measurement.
{"formula": "Ca6MnN5", "space_group": "P6_3/mcm", "property": "Raman spectrum", "method": {"name": "harmonic modes at Γ, from force constants by displacements in r²SCAN", "program": "The DFT code, with our own scripts for the modes and their symmetries", "known_error": "In our tests on 11 magnets with a gap, ten of them with a U, half of 62 measured Raman lines were met within 1.2%, and nine in ten within 3.8%."}, "notes": ["Only a few kinds of bond are examined in naming a mode's motion, so it may also stretch others.", "At third order the DFT code takes a magnet only in a GGA without a U, whose gap is usually far too narrow, and the response may then be several times too large.", "The magnetic order has less symmetry than the atoms, and the modes are averaged over its domains, so any splitting that it causes is left out.", "Scattering by magnons is left out.", "The remaining notes are on the crystal's structure and ground state.", "r²SCAN can choose the wrong magnetic order, or give one to a crystal that really has none."], "caution": "The crystal's structure or ground state is in some doubt; see the notes after the results.", "structure": {"cell": {"a": 6.193, "c": 12.26}, "sites": [["Ca", "12k", 0.396, 0, 0.1189], ["Mn", "2a", 0, 0, 0.25], ["N", "4d", "1/3", "2/3", 0], ["N", "6g", 0.7142, 0, 0.25]], "relaxed_in": "r²SCAN", "starting_structure": "a calculated one from the Materials Project"}, "values": {"lines_allowed_by_symmetry": 15, "strongest_line_cm-1": null, "strongest_line_percent_of_area": null, "strongest_line_efficiency_1e-9_per_cm_per_sr": null, "total_efficiency_1e-9_per_cm_per_sr": null, "lines": [{"frequency_cm-1": 98, "symmetry": "E2g", "kinetic_energy_and_motion": "Ca 56%, Mn 25%, N 18%"}, {"frequency_cm-1": 122, "symmetry": "E1g", "kinetic_energy_and_motion": "Ca 95%"}, {"frequency_cm-1": 186, "symmetry": "A1g", "kinetic_energy_and_motion": "Ca 100%"}, {"frequency_cm-1": 188, "symmetry": "E1g", "kinetic_energy_and_motion": "Ca 99%"}, {"frequency_cm-1": 191, "symmetry": "E2g", "kinetic_energy_and_motion": "Ca 57%, Mn 24%, N 18%"}, {"frequency_cm-1": 217, "symmetry": "E1g", "kinetic_energy_and_motion": "N 82%, Ca 18%; turns MnN₃ groups"}, {"frequency_cm-1": 221, "symmetry": "E2g", "kinetic_energy_and_motion": "Ca 93%"}, {"frequency_cm-1": 266, "symmetry": "E1g", "kinetic_energy_and_motion": "Ca 87%"}, {"frequency_cm-1": 284, "symmetry": "E2g", "kinetic_energy_and_motion": "Ca 82%, N 17%"}, {"frequency_cm-1": 336, "symmetry": "A1g", "kinetic_energy_and_motion": "Ca 100%"}, {"frequency_cm-1": 356, "symmetry": "E2g", "kinetic_energy_and_motion": "N 81%; bends MnN₃ groups"}, {"frequency_cm-1": 439, "symmetry": "E1g", "kinetic_energy_and_motion": "N 99%"}, {"frequency_cm-1": 457, "symmetry": "E2g", "kinetic_energy_and_motion": "N 93%"}, {"frequency_cm-1": 720, "symmetry": "E2g", "kinetic_energy_and_motion": "N 69%, Mn 30%; stretches Mn–N antisymmetrically"}, {"frequency_cm-1": 754, "symmetry": "A1g", "kinetic_energy_and_motion": "N 100%; stretches Mn–N symmetrically"}], "optical_modes_by_where_symmetry_allows_them": {"Raman": "3A1g + 5E1g + 7E2g", "infrared": "4A2u + 6E1u", "neither Raman nor infrared": "A1u + 3A2g + 2B1g + 4B1u + 4B2g + 2B2u + 5E2u"}}, "ground_state": {"method": "r²SCAN", "program": "dft", "energy_above_hull_meV_per_atom": 0, "magnetic_order": "antiferromagnetic"}, "notes_on_the_results": {"notes": ["The run for the Raman lines' strengths gave no result.", "A separate calculation of its harmonic spectrum, by frozen waves, found no imaginary mode at its own wavevectors.", "The remaining notes are on the crystal's structure and ground state.", "Without a U, the gap in r²SCAN of a compound with moments on an open d shell can be several times too narrow."]}, "run_times": {"this_property": ["r²SCAN finite-difference Γ-point phonons with their ground state (48 atoms, 45 k-points, spin-polarised): 1.8 h on 16 vCPUs (AMD EPYC).", "PBEsol single point (48 atoms, 12 k-points, spin-polarised): 18 s on 4 vCPUs (AMD EPYC).", "PBEsol DFPT Raman tensors and χ⁽²⁾ with their ground state, stopped by an error (48 atoms, 24 k-points, spin-polarised): 27 min on 16 vCPUs (Intel Xeon).", "Together these used 36 vCPU-hours."]}}